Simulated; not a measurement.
{"formula": "Ni6Cu5Si", "space_group": "Cmmm", "property": "relaxed structure and formation energy", "method": {"name": "r²SCAN", "program": "dft", "known_error": "On alloys and other crystals with few anions or none in our tests, it missed measured formation enthalpies by 0.05 eV per atom and volumes by 1.5% on average. Its competing phases and elements may have used any of our builds. Put on one zero, their energies agreed within 0.13 meV per atom in nine of ten, but about one magnetic run in fifty ended in another state."}, "notes": ["A learned potential took the relaxation's first steps, and DFT finished it. No distortion of lower symmetry was looked for, except any that an order of spins or orbitals brings, so the crystal may be unstable against one.", "The hull is built from a list of measured and predicted phases of these elements, in the same method. Most of those were relaxed by a learned potential and then loosely by DFT, which in a few left the potential's cell as it was.", "In our tests the cohesive energies of 22 transition metals missed by 0.4 eV per atom on average, and a compound carries its elements' errors in proportion.", "The states at the Fermi level are averaged over about 0.1 eV.", "A label such as Ni1 counts that element's sites, in the structure's order.", "The formation energy is relative to ferromagnetic fcc Ni, fcc Cu and diamond Si.", "Our list of phases has no other structure of this formula, so none was compared."], "values": {"formation_energy_eV_per_atom": -0.088, "energy_above_hull_meV_per_atom": 57, "cohesive_energy_eV_per_atom": 4.43, "band_gap_eV": 0.0, "states_at_fermi_level_per_eV_per_atom": 0.29, "unenhanced_sommerfeld_coefficient_mJ_per_K2_per_mol_of_atoms": 0.69, "density_g_per_cm3": 8.92, "volume_Å3_per_atom": 10.82, "magnetic_order": "none", "dimensions_of_bonding": 3, "is_polar": false, "nearest_neighbours_Å": {"Ni–Si": 2.33, "Ni–Cu": 2.37}, "neighbours": {"Ni1": "2 Si at 2.37 Å, 6 Cu (2 at 2.43, 2 at 2.46 and 2 at 2.48 Å) and 5 Ni (1 at 2.63 and 4 at 2.73 Å)", "Ni2": "1 Si at 2.33 Å, 7 Cu at 2.37 to 2.48 Å and 3 Ni (1 at 2.72 and 2 at 2.73 Å)", "Cu1": "8 Ni (4 at 2.37 and 4 at 2.46 Å), 2 Si at 2.79 Å and 4 Cu at 2.81 Å", "Cu2": "8 Ni (4 at 2.44 and 4 at 2.48 Å) and 6 Cu (2 at 2.75, 2 at 2.79 and 2 at 2.81 Å)", "Cu3": "8 Ni (6 at 2.40 and 2 at 2.43 Å) and 4 Cu (2 at 2.68 and 2 at 2.79 Å)", "Si": "8 Ni (4 at 2.33 and 4 at 2.37 Å) [cube]"}, "shortest_distances_of_other_pairs_Å": {"Si–Si": 3.94}, "lowest_mixture_of_other_formulas": [{"formula": "Cu", "share_of_atoms": 0.417}, {"formula": "Ni3Si", "space_group": "Pm-3m", "share_of_atoms": 0.333, "formation_energy_eV_per_atom": -0.437, "structure_is_from": "the Materials Project"}, {"formula": "Ni", "share_of_atoms": 0.25}], "energy_above_that_mixture_meV_per_atom": 57}, "structure": {"cell": {"a": 3.94, "b": 11.831, "c": 5.573}, "sites": [["Ni", "4k", 0, 0, 0.2638], ["Ni", "8n", 0, 0.3403, 0.2561], ["Cu", "2b", 0.5, 0, 0], ["Cu", "4i", 0, 0.1692, 0], ["Cu", "4j", 0, 0.1731, 0.5], ["Si", "2c", 0.5, 0, 0.5]], "relaxed_in": "r²SCAN", "before_relaxation": {"source": "a guess, made by putting other elements into a known structure and scaling its cell", "space_group": "Cmmm", "cell": {"a": 4.022, "b": 12.063, "c": 5.679}, "sites": [["Ni", "4k", 0, 0, 0.2626], ["Ni", "8n", 0, 0.341, 0.2558], ["Cu", "2b", 0.5, 0, 0], ["Cu", "4i", 0, 0.1701, 0], ["Cu", "4j", 0, 0.1748, 0.5], ["Si", "2c", 0.5, 0, 0.5]]}}, "notes_on_the_results": {"notes": ["No lower state came from starting with parallel spins."]}, "run_times": {"relaxation_and_ground_state": ["The learned potential PET-OMat, first guess at the structure, which DFT may not use (12 atoms): 10 s on 4 vCPUs (AMD EPYC).", "r²SCAN single point, 5 runs (12 atoms): from 8 s (270 k-points, light settings) to 34 s (270 k-points, spin-polarised, light settings) on 4 vCPUs, summing to 96 s.", "r²SCAN relaxation (12 atoms, 320 k-points, 5 steps): 16 s on 16 vCPUs (Intel Xeon).", "r²SCAN single point with band energies (12 atoms, 320 k-points, bands at 261 k-points): 17 s on 16 vCPUs (Intel Xeon).", "Together these used 16 vCPU-minutes."]}}